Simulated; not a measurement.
{"formula": "K2FeSe2", "space_group": "Ibam", "property": "magnetic ground state among collinear orders", "method": {"name": "r²SCAN+rVV10", "program": "dft", "known_error": "On insulators without a U in our tests, it told rightly whether a magnet has a net moment or is an antiferromagnet in 124 of 135, missed measured ordered moments by 0.4 μB on average, and gave an order to 9 of 22 that really have none. Its competing phases and elements may have used any of our builds. Put on one zero, their energies agreed within 0.13 meV per atom in nine of ten, but about one magnetic run in fifty ended in another state."}, "notes": ["The moments are spins alone, and a site's is that within a sphere whose radius is about 0.4 of its atom's shortest bond.", "Without a U, the gap in r²SCAN+rVV10 of a compound with moments on an open d shell can be several times too narrow.", "r²SCAN puts the magnetic metals Cr, Fe and Co too low in energy beside many of their compounds, so this crystal's energy above the hull may be too high."], "caution": "Some of these results are doubtful; see the notes after them.", "structure": {"cell": {"a": 6.999, "b": 13.13, "c": 6.159}, "sites": [["K", "8j", 0.1664, 0.3542, 0], ["Fe", "4a", 0, 0, 0.25], ["Se", "8j", 0.1937, 0.1044, 0]], "relaxed_in": "r²SCAN+rVV10", "starting_structure": "a calculated one from the Open Quantum Materials Database"}, "values": {"magnetic_order": "antiferromagnetic", "kind_of_order_is_decided_in_this_method": true, "net_moment_μB_per_formula_unit": 0.0, "site_moments_μB": {"Fe": [3.35, -3.35], "Se": [0.11, -0.11]}, "list_of_orders": [{"order": "the ground state's order (spins opposed in none of the Fe–Fe pairs at 3.08 Å, none at 7.00 Å and all at 7.44 Å)", "energy_meV_per_magnetic_atom": -2.5}, {"order": "spins opposed in none of the Fe–Fe pairs at 3.08 Å, all at 7.00 Å and half at 7.44 Å", "energy_meV_per_magnetic_atom": -2.1}, {"order": "parallel spins", "energy_meV_per_magnetic_atom": 0}, {"order": "spins opposed in half of the Fe–Fe pairs at 3.08 Å, all at 7.00 Å and half at 7.44 Å", "energy_meV_per_magnetic_atom": 190}, {"order": "spins opposed in all of the Fe–Fe pairs at 3.08 Å, none at 7.00 Å and all at 7.44 Å", "energy_meV_per_magnetic_atom": 221}]}, "ground_state": {"method": "r²SCAN+rVV10", "program": "dft", "energy_above_hull_meV_per_atom": 11}, "notes_on_the_results": {"notes": ["By their coarse meshes of k-points, the list's energies can be several meV off.", "Spins are parallel out to 7.00 Å, and opposed in all of the Fe–Fe pairs at 7.44 Å and in none at 7.65 Å. The spins form alternating (010) layers, 6.6 Å apart.", "This is the lowest state found from nine collinear starts. The list's distances and energies, per Fe, are from rougher runs with fewer k-points, on the structure relaxed from parallel spins. With the full k-points, and relaxed only where that promised a gain, this state lies 2.4 meV per Fe below parallel spins. Relaxing this order promised next to no gain, so its structure is the one to which the parallel start relaxed. The list leaves out further states, from +190 up."]}}